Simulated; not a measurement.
{"formula": "C6H10N2S2", "space_group": "C2/c", "property": "orbital make-up of the electronic states", "method": {"name": "r²SCAN+rVV10, with Löwdin's projections of the states", "program": "our DFT code", "known_error": "In our tests on 61 crystals, our DFT code and VASP agreed within 0.05 eV on a centre and 1 point on a share nine times in ten, but another choice of orbitals often changes a share by 10 to 60% of itself, and typically moves a centre by 0.1 eV, or by 0.3 for an early metal's d and 0.7 for a metal's p."}, "notes": ["Our DFT code projects the states on free atoms' orbitals, made orthogonal by Löwdin's method, and our own script averages over energy, so counts and shares are approximate.", "A shell's centre is the mean energy of the middle 80% of its filled states, over all its element's atoms, and its marks are the means around their 10% and 90% points. Its count includes its share of the bonds, so a formally empty shell has one too.", "What a shell has below the lowest energy that is counted, as in the 2s bands of N, O and F, is left out, so its count can be short.", "Energies are from the valence-band top, and states are counted down to −12 eV. A shell may have gaps between its marks, so its centre is a mean and needn't be a level. Weight in a distant band can pull a mark far out, and the centre too.", "The shares of the highest filled and the lowest empty state are means over any states that are degenerate with them. Those within 0.3 eV can differ, since a flatter band nearby can outweigh that state.", "The rest of the states lies in shells that aren't named, such as most elements' outer s, or in no orbital, as between the atoms."], "caution": "The crystal's structure or ground state is in some doubt; see the notes after the results.", "values": {"filled_shells": {"C 2p": {"electrons_per_atom": 2.8, "centre_eV": -6.11, "lower_mark_eV": -9.4, "upper_mark_eV": -3.6}, "H 1s": {"electrons_per_atom": 0.7, "centre_eV": -5.98, "lower_mark_eV": -9.4, "upper_mark_eV": -3.5}, "N 2p": {"electrons_per_atom": 3.0, "centre_eV": -5.91, "lower_mark_eV": -9.7, "upper_mark_eV": -1.0}, "S 3p": {"electrons_per_atom": 4.3, "centre_eV": -1.64, "lower_mark_eV": -5.2, "upper_mark_eV": -0.1}}, "shares_within_0.3_eV_of_the_valence_band_top_percent": {"S 3p": 90, "C 2p": 5, "N 2p": 2, "H 1s": 1, "the rest": 3}, "shares_within_0.3_eV_of_the_conduction_band_bottom_percent": {"C 2p": 37, "S 3p": 28, "N 2p": 25, "H 1s": 5, "the rest": 5}, "shares_of_the_highest_filled_state_percent": {"S 3p": 90, "C 2p": 4, "N 2p": 3, "the rest": 3}, "shares_of_the_lowest_empty_state_percent": {"C 2p": 37, "S 3p": 28, "N 2p": 23, "H 1s": 6, "the rest": 5}}, "structure": {"cell": {"a": 10.379, "b": 7.323, "c": 10.208, "beta": 96.51}, "sites": [["C", "8f", 0.0451, 0.1325, 0.1964], ["C", "8f", 0.072, 0.1902, 0.747], ["C", "8f", 0.2061, 0.0431, 0.5914], ["H", "8f", 0.0988, 0.3075, 0.6901], ["H", "8f", 0.1245, 0.1972, 0.8461], ["H", "8f", 0.1674, 0.1241, 0.5058], ["H", "8f", 0.2103, 0.3869, 0.3565], ["H", "8f", 0.2648, 0.4096, 0.9409], ["N", "8f", 0.1071, 0.0237, 0.6799], ["S", "8f", 0.0593, 0.3207, 0.1061]], "relaxed_in": "r²SCAN+rVV10", "starting_structure": "a measured one from the Crystallography Open Database"}, "ground_state": {"method": "r²SCAN+rVV10", "program": "our DFT code", "energy_above_hull_meV_per_atom": 181, "magnetic_order": "none"}, "notes_on_the_results": {"notes": ["The remaining notes are on the crystal's structure and ground state.", "Its volume ends 6% smaller than in the measured structure from which it began. The calculation leaves out thermal and zero-point expansion.", "In our tests on crystals of molecules, so narrow a gap in r²SCAN+rVV10 was typically 25 to 40% narrower than HSE06's, which may itself be too narrow."]}, "run_times": {"this_property": ["Our DFT code, r²SCAN+rVV10 single point with density of states (40 atoms, 75 k-points, 600-point k-mesh for the density of states): 44 s on 16 vCPUs (AMD EPYC)."]}}